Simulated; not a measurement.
{"formula": "Cd4OF6", "space_group": "P4_2/nmc", "property": "band gap under pressure", "method": {"name": "r²SCAN, from cells of slightly less and more volume with the shape and atoms relaxed, at 0 K", "program": "dft", "known_error": "In our tests of r²SCAN on nine mostly stiff crystals without moments, the gap's dE/d ln V was on average 1.0 eV from the measured one and its dE/dP 7 meV per GPa, though a soft crystal's error per GPa can be many times that."}, "notes": ["The remaining notes are on the crystal's structure and ground state.", "The gap of an oxide of Zn, Cd, In or tetravalent Sn in r²SCAN is often half the real one."], "caution": "The crystal's structure or ground state is in some doubt; see the notes after the results.", "structure": {"origin_choice": 2, "cell": {"a": 7.508, "c": 5.411}, "sites": [["Cd", "8g", 0.25, 0.002, 0.053], ["O", "2a", 0.75, 0.25, 0.75], ["F", "4d", 0.25, 0.25, 0.3232], ["F", "8f", 0.5372, 0.4628, 0.25]], "relaxed_in": "r²SCAN", "starting_structure": "a measured one from the Crystallography Open Database"}, "values": {"gap_slope_with_pressure_meV_per_GPa": 19.2, "gap_slope_with_log_volume_eV": -2.04, "least_direct_gap_slope_with_log_volume_eV": -2.29, "hydrostatic_bulk_modulus_GPa": 106}, "ground_state": {"method": "r²SCAN", "program": "dft", "energy_above_hull_meV_per_atom": 0, "band_gap_eV": 2.5, "magnetic_order": "none"}, "notes_on_the_results": {"notes": ["With 2% less and more volume (steps of 0.02 in ln V), and the shape and atoms relaxed, the pressure changes by +2.23 and −2.02 GPa, which is a bulk modulus of 106 GPa. Each 1% of volume changes a by 0.33% and c by 0.34%.", "The r²SCAN gap changes by +41 meV when squeezed and by −41 meV when stretched, so dE/d ln V is −2.04 eV and dE/dP is 19.2 meV per GPa.", "The least direct gap changes by +46 meV when squeezed and by −45 meV when stretched, so its dE/d ln V is −2.29 eV and its dE/dP is 21.5 meV per GPa.", "The remaining notes are on the crystal's structure and ground state.", "Learned potentials relaxed some other structures of this formula and put them higher, and DFT didn't calculate them, so one may still be lower."]}, "run_times": {"this_property": ["r²SCAN relaxation in a fixed cell, 5 runs (22 atoms, 175 k-points): from 10 s (1 step) to 18 s (5 steps) on 16 vCPUs (AMD EPYC), summing to 65 s.", "r²SCAN single point with band energies, 3 runs (22 atoms, 45 k-points, bands at 32 k-points): 7 to 9 s each on 16 vCPUs (AMD EPYC), summing to 24 s.", "Together these used 24 vCPU-minutes."]}}